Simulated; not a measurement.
{"formula": "Pb2As2O5", "space_group": "P2_1/c", "property": "band gap", "method": {"name": "HSE06, without phonons or spin–orbit coupling, but for the values that name the coupling", "program": "dft", "known_error": "In our tests on 56 compounds of Tl, Pb or Bi, HSE06 without spin–orbit coupling missed the measured gap by 0.5 eV on average, and was usually too wide."}, "notes": ["HSE06's band edges were sought on its k-mesh, at points where the ground state's bands lie at or near their edges, and where its own levels pointed to a narrower gap. So a place that symmetry doesn't fix is usually taken from those bands, and is only rough.", "The change that spin–orbit coupling makes to the gap is from HSE06 made self-consistent with it.", "HSE06's band edges weren't searched for again with the coupling, so its gap with that may really be narrower.", "In our tests on 16 gaps under 4 eV, HSE06 with the coupling was 0.2 eV narrower than measured on average, and it can be 1 eV narrower in an ionic crystal.", "Coordinates of k are in the reciprocal axes of the conventional cell."], "caution": "The crystal's structure or ground state is in some doubt; see the notes after the results.", "structure": {"cell": {"a": 8.614, "b": 5.729, "c": 13.716, "beta": 109.21}, "sites": [["Pb", "4e", 0.1424, 0.1583, 0.1192], ["Pb", "4e", 0.3476, 0.6591, 0.2979], ["As", "4e", 0.1164, 0.127, 0.3699], ["As", "4e", 0.3858, 0.6296, 0.0638], ["O", "4e", 0.0707, 0.0002, 0.6989], ["O", "4e", 0.1802, 0.61, 0.9665], ["O", "4e", 0.2364, 0.0466, 0.2922], ["O", "4e", 0.3452, 0.6658, 0.647], ["O", "4e", 0.379, 0.1201, 0.6384]], "relaxed_in": "r²SCAN", "starting_structure": "a measured one from the Crystallography Open Database"}, "values": {"band_gap_eV": 3.89, "gap_type": "indirect", "valence_top_at": "zone-boundary point k = (0.5, 0, 0)", "conduction_bottom_at": "near k = (0, 0.38, 0)", "least_direct_gap_eV": 4.0, "least_direct_gap_at": "near k = (0.4, 0, 0.2)", "band_gap_with_spin_orbit_eV": 3.71, "least_direct_gap_with_spin_orbit_eV": 3.74}, "ground_state": {"method": "r²SCAN", "program": "dft", "energy_above_hull_meV_per_atom": 0, "band_gap_eV": 3.26, "band_gap_with_spin_orbit_eV": 3.08, "magnetic_order": "none"}, "notes_on_the_results": {"notes": ["The remaining notes are on the crystal's structure and ground state.", "The ground state's band edges weren't searched for again with spin–orbit coupling, so its gap with that may be too wide."]}, "run_times": {"this_property": ["HSE06 single point with band energies, 2 runs (36 atoms): 25 s (9 k-points, bands at 3 k-points) and 44 s (12 k-points, bands at 8 k-points) on 16 vCPUs (AMD EPYC).", "HSE06+SOC single point with band energies (36 atoms, 9 k-points, bands at 3 k-points): 2.1 min on 32 vCPUs (AMD EPYC).", "Together these used 86 vCPU-minutes."]}}